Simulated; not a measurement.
{"formula": "BaCuBi", "space_group": "P6_3/mmc", "property": "surface energy and work function", "of": {"face": "(0 0 0 1)", "termination": "half a plane of Ba, with CuBi at 2.38 Å beneath it as cut"}, "method": {"name": "r²SCAN+rVV10 on a slab", "program": "dft", "known_error": "In our r²SCAN tests, work functions were 0.2 eV too low on average and up to 0.7 (37 faces of 16 crystals), and five elements' mean surface energies within 21% of measurement; compounds' are untested."}, "notes": ["Those differ slightly, which adds to the error of any difference between the runs, and can by itself fail a check.", "The surface stress is rough: in our test on one face of a metal, it went from 0.8 to 1.9 N/m with the mesh and the thickness.", "The cut leaves half of one plane on each side, and a face that ends in a whole plane can have very different values.", "The cut breaks 15.7 Ba–Bi (3.61 Å) and 15.7 Ba–Cu (3.61 Å) bonds per nm², for the two new faces together.", "The slab is bare and stoichiometric. A learned potential (PET-OMat) chose its cut and starting positions, from which r²SCAN+rVV10 relaxed it. A reconstruction may have been missed, and no other thickness was tried.", "The values leave out spin–orbit coupling."], "caution": "The crystal's structure or ground state is in some doubt; see the notes after the results.", "structure": {"cell": {"a": 4.691, "c": 9.524}, "sites": [["Ba", "2a", 0, 0, 0], ["Cu", "2c", "1/3", "2/3", 0.25], ["Bi", "2d", "1/3", "2/3", 0.75]], "relaxed_in": "r²SCAN+rVV10", "starting_structure": "a measured one from the Crystallography Open Database", "slab": {"atoms": 24, "thickness_A": 19.0, "surface_cell": {"a": 4.69, "b": 8.13, "gamma": 90.0}}}, "values": {"surface_energy_J_per_m2": 0.91, "work_function_eV": 1.54, "tensile_surface_stress_averaged_over_directions_N_per_m": 0.2, "outer_atoms_move_out_from_slab_middle_A": {"Ba": -0.39}}, "ground_state": {"method": "r²SCAN+rVV10", "program": "dft", "energy_above_hull_meV_per_atom": 62, "magnetic_order": "none"}, "notes_on_the_results": {"notes": ["The remaining notes are on the crystal's structure and ground state.", "The ground state's bands, in r²SCAN+rVV10, touch or overlap only slightly, and that functional can close a real gap.", "Spin–orbit coupling takes the ground state's density of states at the Fermi level from 0.04 to 0.08 per eV per atom."]}, "run_times": {"this_property": ["The learned potential PET-OMat, first guess at the structure, which DFT may not use (6 atoms): 8 s on 4 vCPUs (Intel Xeon).", "The learned potential PET-OMat, screening and relaxations of candidate slabs, 4 runs (at most 112 atoms): from 21 s (1 face) to 2.9 min (13 faces) on 16 vCPUs, summing to 4.6 min.", "r²SCAN+rVV10 relaxation in a fixed cell, 3 runs (cell with vacuum, 5 steps): from 51 s (24 atoms, 32 k-points) to 52 s (24 atoms, 40 k-points) on 16 vCPUs (AMD EPYC), summing to 2.6 min.", "r²SCAN+rVV10 single point, 3 runs: from 25 s (12 atoms, 588 k-points) to 52 s (24 atoms, 72 k-points, cell with vacuum) on 16 vCPUs (AMD EPYC), summing to 2.1 min.", "r²SCAN+rVV10 single point, 2 runs (6 atoms): 61 s (1,152 k-points) and 2.8 min (1,260 k-points) on 4 vCPUs (AMD EPYC).", "r²SCAN+rVV10 single point (24 atoms, 84 k-points, cell with vacuum): 2.1 min on 16 vCPUs (AMD EPYC).", "r²SCAN+rVV10 single point with band energies (24 atoms, 72 k-points, bands at 18 k-points, cell with vacuum): 64 s on 16 vCPUs (AMD EPYC).", "Together these used 3.6 vCPU-hours.", "These runs were for 3 cuts of its faces together."]}}